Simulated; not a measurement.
{"formula": "Ba2MnPuSe5", "space_group": "Cmc2_1", "property": "Bader charges", "method": {"name": "r²SCAN+rVV10, with Bader's analysis of the density", "program": "our DFT code", "known_error": "In our tests on over 100 crystals, our DFT code's and VASP's mean charges of an element differed by 0.01 e in the median, and by about 0.3 e at most, in perchlorates, where our DFT code's match a calculation with all the electrons."}, "notes": ["Sites are numbered by element in the order of the structure's list, and are given only where an element's atoms differ by 0.05 e or more.", "A Bader charge is not an oxidation state: in a salt it's usually smaller, and in an alloy it also counts how the atoms share the space.", "Our own script averages the atoms' charges, and gives any maximum of the density on a bond between two like atoms of a non-metal or metalloid to those atoms.", "Electrons between the atoms, as in an electride, count as an atom's unless the density has a maximum there.", "The values leave out spin–orbit coupling.", "The remaining notes are on the crystal's structure and ground state.", "A partly filled 5f shell has several states in r²SCAN, and a calculation can end in one that is up to 0.1 eV per atom above the lowest, with another gap and another ranking of the magnetic orders.", "r²SCAN puts the filled 5f levels of plutonium too high and the empty ones too low, which can close a gap, and then makes its magnetic order unreliable.", "r²SCAN+rVV10 can give a metal moments that are too large, or that the real one lacks, and can choose the wrong order."], "caution": "The crystal's structure or ground state is in some doubt; see the notes after the results.", "values": {"mean_charges_e": {"Ba": 1.45, "Mn": 1.09, "Pu": 1.78, "Se": -1.16}, "charges_of_unlike_sites_e": {"Se1": -1.05, "Se2": -1.16, "Se3": -1.15, "Se4": -1.2, "Se5": -1.21}, "mean_basin_volumes_Å3": {"Ba": 27.0, "Mn": 14.4, "Pu": 20.5, "Se": 34.8}}, "structure": {"cell": {"a": 4.343, "b": 18.401, "c": 13.163}, "sites": [["Ba", "4a", 0, 0.1134, 0], ["Ba", "4a", 0, 0.1242, 0.367], ["Mn", "4a", 0, 0.4437, 0.2525], ["Pu", "4a", 0, 0.2029, 0.6679], ["Se", "4a", 0, 0.0479, 0.6544], ["Se", "4a", 0, 0.2933, 0.0267], ["Se", "4a", 0, 0.3103, 0.3134], ["Se", "4a", 0, 0.3528, 0.6817], ["Se", "4a", 0, 0.5022, 0.4184]], "relaxed_in": "r²SCAN+rVV10", "starting_structure": "a calculated one from the Alexandria database"}, "ground_state": {"method": "r²SCAN+rVV10", "program": "our DFT code", "energy_above_hull_meV_per_atom": 8, "magnetic_order": "ferromagnetic", "kind_of_order_is_decided_in_this_method": false}, "notes_on_the_results": {"notes": ["The remaining notes are on the crystal's structure and ground state.", "The ground state's moments on plutonium are the spins alone, without the orbital moments that spin–orbit coupling brings. The real moments on plutonium, and their order, may be quite different, or they may vanish.", "The magnetic order is undecided, since the states that were compared may fill their orbitals differently.", "The ground state's bands, in r²SCAN+rVV10, touch or overlap only slightly, and that functional can close a real gap."]}, "run_times": {"this_property": ["Our DFT code, r²SCAN+rVV10 single point with Bader charges (18 atoms, 180 k-points, spin-polarised): 9.0 min on 16 vCPUs (Intel Xeon)."]}}